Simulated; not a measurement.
{"material": "amorphous SiO₂/largely crystalline HfO₂ with an oxide layer of 50% Rb and 50% Ta", "family": "dipole layers between amorphous silica and largely crystalline hafnia", "design": {"dopant": "Rb", "codopant": "Ta", "share": 50}, "added_cations_1e14_per_cm2": {"Rb": 3.63, "Ta": 3.63}, "method": "Learned potentials made this structure. NEP89 quenched the two films, and PET-MAD relaxed them, and then, with every mass set to 25 u, melted the middle of the stack at 5000 K, held it at 3200 K for 4.5 ps, cooled it to 1400 K in 9 ps and then to 100 K, and relaxed it. r²SCAN at 500 eV (PAW, Γ point, dipole correction) then relaxed it for up to 12 steps, towards 0.12 eV/Å. Atoms tagged 0 stayed where the potentials put them, and those tagged 2 moved as one body. The undoped stacks' and crystalline oxides' values were calculated beforehand in the DFT code, with the same PAW files. A threshold shift is the vacuum step of a blank, which is the same stack with a layer of HfO₂, less this stack's.", "check_against_measurements": "This method missed its check: for six elements, differences between mean shifts were 0.32 V off, where 0.25 was allowed and predicting no change gives 0.44. That supports a large change's direction, and not its size. The other quantities are unchecked. No measured shift was compared for Rb.", "limits": "There is no silicon channel, gate metal or fixed charge, and the layer was put at the interface by hand. The potentials have no explicit long-range electrostatics. PET-MAD's energies favour large dipoles more than r²SCAN's do, so it probably exaggerates differences between layers. The slab's free faces can set its gap. The melt's height is fixed by an assumed volume for each oxide, which the added thickness mostly repeats.", "note": "This is one small glass. Its step scatters from glass to glass by 0.6 to 1.2 V, depending on the layer, so only the mean of many is a prediction. A state's shares are as the DFT code divides it among the atoms, and another division would give other shares.", "zero_of_the_shifts": "The blank only adds HfO₂ to HfO₂, which should shift nothing, yet its vacuum step lies 0.26 ± 0.05 V from that of the stack with no layer, for an unknown cause. So the zero of these shifts is unsure by about that much, and those from the blank were mostly more negative than the measured ones.", "threshold_shift_of_all_cells_V": {"mean": -1.18, "standard_error": 0.084, "cells": 128, "mean_from_the_stack_with_no_layer": -0.916}, "r2SCAN": {"vacuum_step_hafnia_less_silica_eV": -1.22, "slab_gap_eV": 3.56, "highest_filled_state_shares": {"O": 0.95, "Si": 0.04, "Hf": 0.0, "Rb": 0.0, "Ta": 0.0}, "lowest_empty_state_shares": {"O": 0.44, "Si": 0.0, "Hf": 0.55, "Rb": 0.0, "Ta": 0.0}, "threshold_shift_V": -0.455, "largest_force_left_eV_per_angstrom": 0.099, "dopants": {"Rb": {"effective_coordination_number": 5.94, "oxygen_bond_angstrom": 2.999, "share_of_its_oxygens_on_Si": 0.4, "share_of_its_oxygens_on_Hf": 0.52}, "Ta": {"effective_coordination_number": 4.34, "oxygen_bond_angstrom": 1.9, "share_of_its_oxygens_on_Si": 0.11, "share_of_its_oxygens_on_Hf": 0.79}}, "Si_O_Si_bridges": 47, "oxygens_on_one_Si": 3, "O_O_bonds": 0}, "structure_from_the_learned_potentials": {"cell_angstrom": [10.5, 10.5, 30.0], "elements": "O O O Si O O O Si Si Si O O O O Si O O O O O O O O O O Si Si O O O Si Si O Si O O Si O O O Si Si Si O Si O O Si O O O O O O O O Si O Si O O Si Si O Si O Si Si O Si O O O Hf O O Hf O O Hf O O O Hf O O Hf Hf Hf O O Hf Hf O O O Hf Hf O O O O O O O Hf O Hf Hf Hf O O O O O O O Hf O O Hf O O Hf O Hf O O O Hf Hf O Hf O O O O O O O O Hf Hf O O Rb O Ta Rb Rb O O Ta O Rb O O O O Ta O Ta O O", "tags": "10011101101011011000001010011010111000100000101001110010001011000011011122122111111212222111221121222212211112121222111122112111111121211222212111111111111111111111", "positions_angstrom": [[7.568, 0.322, 12.409], [8.244, 7.063, 5.303], [1.873, 1.411, 7.122], [2.958, 3.788, 12.136], [2.289, 5.096, 12.831], [2.343, 6.672, 10.381], [1.326, 9.439, 7.391], [6.786, 6.42, 10.794], [9.748, 2.624, 9.722], [7.905, 9.722, 8.598], [7.031, 2.746, 12.518], [9.821, 8.393, 6.581], [7.764, 7.561, 11.344], [2.005, 2.554, 12.69], [4.308, 3.884, 6.511], [0.838, 0.253, 12.515], [5.595, 3.377, 10.328], [9.495, 9.501, 8.928], [7.973, 9.884, 5.388], [5.726, 4.216, 5.788], [7.394, 2.097, 5.655], [3.8, 10.243, 7.616], [9.613, 2.155, 12.774], [7.485, 3.846, 7.705], [7.315, 5.878, 9.371], [7.238, 3.66, 6.092], [0.405, 1.994, 6.871], [0.542, 2.35, 10.651], [2.796, 4.943, 15.95], [1.698, 5.361, 7.858], [5.011, 7.864, 12.217], [2.68, 9.256, 8.239], [3.046, 3.884, 10.51], [10.433, 9.365, 12.557], [8.488, 1.894, 10.423], [7.784, 0.582, 7.718], [1.443, 4.853, 6.328], [3.001, 4.612, 5.817], [4.501, 3.638, 12.653], [8.394, 4.509, 5.313], [8.338, 4.94, 8.562], [3.43, 1.327, 7.512], [1.965, 6.646, 8.797], [0.536, 7.417, 8.854], [7.564, 9.313, 11.529], [4.382, 4.26, 8.115], [9.363, 4.217, 9.608], [0.031, 8.687, 7.984], [7.431, 8.528, 7.56], [2.396, 9.374, 9.875], [3.504, 8.406, 12.107], [6.076, 9.06, 12.344], [0.649, 3.451, 6.235], [0.347, 5.81, 5.524], [7.105, 9.734, 9.979], [4.195, 2.248, 6.424], [9.213, 5.822, 5.839], [9.158, 5.789, 7.466], [5.95, 3.745, 11.89], [9.852, 1.128, 5.991], [0.963, 8.249, 11.936], [0.625, 1.816, 12.188], [8.248, 0.815, 6.164], [3.086, 7.684, 8.179], [8.273, 8.459, 6.144], [10.147, 2.132, 8.267], [2.304, 8.202, 11.048], [4.216, 3.379, 9.48], [3.798, 1.894, 8.984], [8.188, 1.732, 12.026], [9.236, 9.428, 11.511], [5.271, 7.0, 10.84], [9.18, 1.06, 22.421], [5.257, 9.896, 23.122], [8.121, 3.619, 19.164], [3.983, 2.754, 24.32], [5.456, 6.217, 22.809], [0.854, 10.271, 20.604], [0.008, 1.605, 17.797], [1.959, 4.038, 20.561], [0.676, 4.302, 18.995], [7.196, 6.489, 19.037], [5.298, 6.088, 20.822], [2.876, 7.78, 24.066], [9.372, 5.925, 20.268], [1.088, 4.43, 22.626], [5.35, 2.684, 22.779], [7.81, 1.017, 23.958], [0.419, 6.426, 22.609], [7.424, 6.692, 21.813], [3.344, 4.982, 19.438], [6.826, 0.233, 20.25], [2.636, 4.433, 23.929], [3.437, 9.734, 24.514], [8.842, 3.915, 22.062], [2.878, 8.739, 19.912], [0.018, 2.628, 22.886], [2.832, 0.201, 20.629], [6.055, 8.165, 23.611], [6.905, 6.004, 24.307], [3.842, 4.337, 22.284], [6.37, 4.402, 22.402], [6.363, 4.426, 14.7], [8.77, 9.538, 23.92], [1.182, 8.375, 23.156], [9.758, 2.534, 19.339], [3.449, 0.398, 18.691], [3.568, 6.852, 20.401], [7.55, 4.966, 20.489], [8.031, 7.639, 23.481], [0.388, 3.939, 14.773], [9.179, 2.687, 24.439], [5.509, 6.089, 16.581], [1.505, 2.763, 24.491], [1.606, 6.188, 24.37], [1.16, 0.771, 22.951], [1.505, 9.652, 17.355], [8.312, 7.851, 20.227], [6.039, 0.992, 18.427], [8.796, 0.738, 19.544], [10.267, 9.867, 22.358], [3.91, 7.807, 22.408], [9.647, 7.901, 21.965], [3.882, 5.368, 17.524], [6.194, 0.074, 24.697], [9.338, 7.74, 15.512], [1.656, 6.211, 20.917], [0.506, 2.583, 20.911], [0.637, 6.843, 14.786], [0.224, 6.332, 18.667], [10.16, 10.112, 18.223], [10.02, 8.246, 19.19], [7.942, 4.33, 23.805], [2.098, 7.002, 17.911], [6.473, 0.956, 22.393], [7.762, 9.372, 21.454], [9.73, 6.379, 17.041], [6.704, 2.769, 24.287], [9.335, 6.063, 23.817], [3.86, 0.958, 22.443], [4.061, 6.045, 24.328], [6.223, 7.794, 17.718], [2.735, 1.153, 24.09], [4.489, 3.4, 17.667], [5.0, 10.002, 20.901], [6.343, 10.474, 14.93], [5.187, 6.943, 13.556], [1.539, 5.275, 14.606], [9.874, 5.848, 12.0], [8.555, 3.665, 16.123], [9.264, 9.409, 16.703], [4.431, 7.192, 18.585], [3.04, 8.823, 17.979], [2.991, 2.275, 20.196], [1.981, 1.721, 15.872], [7.128, 9.079, 18.987], [4.577, 9.02, 16.92], [7.204, 7.852, 15.981], [8.287, 6.377, 14.328], [6.457, 6.184, 14.785], [5.634, 2.484, 20.538], [4.648, 2.066, 18.959], [9.869, 9.012, 14.006], [6.751, 5.161, 11.843]]}, "structure_after_r2SCAN": {"cell_angstrom": [10.5, 10.5, 30.0], "elements": "O O O Si O O O Si Si Si O O O O Si O O O O O O O O O O Si Si O O O Si Si O Si O O Si O O O Si Si Si O Si O O Si O O O O O O O O Si O Si O O Si Si O Si O Si Si O Si O O O Hf O O Hf O O Hf O O O Hf O O Hf Hf Hf O O Hf Hf O O O Hf Hf O O O O O O O Hf O Hf Hf Hf O O O O O O O Hf O O Hf O O Hf O Hf O O O Hf Hf O Hf O O O O O O O O Hf Hf O O Rb O Ta Rb Rb O O Ta O Rb O O O O Ta O Ta O O", "tags": "10011101101011011000001010011010111000100000101001110010001011000011011122122111111212222111221121222212211112121222111122112111111121211222212111111111111111111111", "positions_angstrom": [[7.727, 0.322, 12.435], [8.244, 7.063, 5.303], [1.873, 1.411, 7.122], [3.073, 3.872, 12.154], [2.488, 5.207, 12.858], [2.364, 6.689, 10.381], [1.326, 9.439, 7.391], [6.858, 6.431, 10.791], [9.793, 2.657, 9.718], [7.905, 9.722, 8.598], [7.101, 2.736, 12.509], [9.821, 8.393, 6.581], [7.844, 7.561, 11.339], [2.08, 2.659, 12.687], [4.308, 3.884, 6.511], [0.935, 0.338, 12.394], [5.654, 3.344, 10.304], [9.495, 9.501, 8.928], [7.973, 9.884, 5.388], [5.726, 4.216, 5.788], [7.394, 2.097, 5.655], [3.8, 10.243, 7.616], [9.708, 2.227, 12.774], [7.485, 3.846, 7.705], [7.324, 5.906, 9.343], [7.238, 3.66, 6.092], [0.405, 1.994, 6.871], [0.61, 2.463, 10.633], [3.043, 5.151, 16.021], [1.698, 5.361, 7.858], [5.125, 7.89, 12.259], [2.68, 9.256, 8.239], [3.134, 3.934, 10.526], [10.552, 9.443, 12.531], [8.572, 1.885, 10.435], [7.784, 0.582, 7.718], [1.443, 4.853, 6.328], [3.001, 4.612, 5.817], [4.616, 3.673, 12.654], [8.394, 4.509, 5.313], [8.338, 4.94, 8.562], [3.43, 1.327, 7.512], [1.965, 6.646, 8.797], [0.536, 7.417, 8.854], [7.662, 9.319, 11.535], [4.382, 4.26, 8.115], [9.366, 4.236, 9.61], [0.031, 8.687, 7.984], [7.431, 8.528, 7.56], [2.445, 9.38, 9.882], [3.61, 8.41, 12.111], [6.191, 9.088, 12.366], [0.649, 3.451, 6.235], [0.347, 5.81, 5.524], [7.15, 9.747, 10.002], [4.195, 2.248, 6.424], [9.213, 5.822, 5.839], [9.158, 5.789, 7.466], [6.041, 3.739, 11.851], [9.852, 1.128, 5.991], [1.079, 8.298, 11.978], [0.717, 1.91, 12.161], [8.248, 0.815, 6.164], [3.086, 7.684, 8.179], [8.273, 8.459, 6.144], [10.147, 2.132, 8.267], [2.396, 8.214, 11.06], [4.257, 3.37, 9.479], [3.798, 1.894, 8.984], [8.289, 1.75, 12.04], [9.336, 9.393, 11.505], [5.35, 7.007, 10.887], [9.556, 1.304, 22.464], [5.633, 10.141, 23.165], [8.528, 3.842, 19.227], [4.359, 2.998, 24.362], [5.832, 6.461, 22.852], [1.241, 10.498, 20.644], [0.378, 1.83, 17.822], [2.341, 4.278, 20.613], [1.05, 4.535, 19.048], [7.562, 6.696, 19.082], [5.659, 6.343, 20.867], [3.252, 8.024, 24.109], [9.742, 6.17, 20.313], [1.464, 4.674, 22.669], [5.726, 2.928, 22.822], [8.186, 1.261, 24.0], [0.795, 6.67, 22.652], [7.801, 6.932, 21.854], [3.707, 5.226, 19.486], [7.2, 0.474, 20.279], [3.012, 4.677, 23.972], [3.813, 9.979, 24.557], [9.228, 4.158, 22.109], [3.263, 8.991, 19.942], [0.394, 2.872, 22.929], [3.217, 0.443, 20.671], [6.431, 8.41, 23.654], [7.281, 6.249, 24.35], [4.218, 4.581, 22.326], [6.746, 4.647, 22.445], [6.68, 4.603, 14.746], [9.146, 9.782, 23.962], [1.558, 8.619, 23.199], [10.161, 2.751, 19.38], [3.817, 0.646, 18.724], [3.931, 7.104, 20.447], [7.936, 5.187, 20.542], [8.407, 7.883, 23.524], [0.624, 4.166, 14.834], [9.555, 2.931, 24.482], [5.813, 6.286, 16.621], [1.881, 3.007, 24.534], [1.982, 6.432, 24.413], [1.536, 1.015, 22.994], [1.866, 9.887, 17.385], [8.676, 8.082, 20.271], [6.408, 1.229, 18.455], [9.179, 0.959, 19.576], [10.643, 10.111, 22.401], [4.286, 8.051, 22.451], [10.023, 8.148, 22.003], [4.176, 5.6, 17.56], [6.57, 0.318, 24.74], [9.621, 7.917, 15.54], [2.022, 6.453, 20.962], [0.904, 2.81, 20.958], [0.914, 7.059, 14.784], [0.59, 6.563, 18.709], [10.517, 10.327, 18.24], [10.381, 8.476, 19.215], [8.318, 4.575, 23.847], [2.46, 7.235, 17.954], [6.849, 1.2, 22.436], [8.151, 9.624, 21.484], [10.086, 6.587, 17.09], [7.08, 3.014, 24.33], [9.711, 6.307, 23.86], [4.236, 1.202, 22.486], [4.437, 6.289, 24.371], [6.581, 7.98, 17.785], [3.111, 1.397, 24.133], [4.838, 3.645, 17.704], [5.38, 10.251, 20.934], [6.79, 10.68, 15.101], [5.358, 6.998, 13.608], [1.798, 5.475, 14.654], [9.994, 5.872, 12.038], [8.84, 3.871, 16.247], [9.606, 9.611, 16.733], [4.785, 7.422, 18.626], [3.412, 9.072, 18.008], [3.386, 2.515, 20.245], [2.305, 1.959, 15.899], [7.469, 9.296, 19.022], [4.946, 9.248, 16.957], [7.52, 8.026, 16.023], [8.553, 6.568, 14.349], [6.724, 6.358, 14.825], [6.034, 2.723, 20.568], [5.022, 2.313, 18.996], [10.031, 9.201, 14.019], [6.86, 5.14, 11.796]]}, "run_times": ["melt and quench of 2 cells with the learned potential PET-MAD, 64 runs (164 atoms): 2,657 to 6,683 s each on 4 vCPUs (AMD EPYC, Intel Xeon).", "r²SCAN relaxation, 128 runs (164 atoms): 102 to 1,099 s each on 16 vCPUs (AMD EPYC, Intel Xeon).", "HSE06 single point, 4 runs (164 atoms): 450 to 1,037 s each on 16 vCPUs (AMD EPYC, Intel Xeon)."]}